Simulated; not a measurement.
{"formula": "Ta3O6N", "space_group": "Cm", "property": "orbital make-up of the electronic states", "method": {"name": "r²SCAN, with Löwdin's projections of the states", "program": "our DFT code", "known_error": "In our tests on 61 crystals, our DFT code and VASP agreed within 0.05 eV on a centre and 1 point on a share nine times in ten, but another choice of orbitals often changes a share by 10 to 60% of itself, and typically moves a centre by 0.1 eV, or by 0.3 for an early metal's d and 0.7 for a metal's p."}, "notes": ["Our DFT code projects the states on free atoms' orbitals, made orthogonal by Löwdin's method, and our own script averages over energy, so counts and shares are approximate.", "A shell's centre is the mean energy of the middle 80% of its filled states, over all its element's atoms, and its marks are the means around their 10% and 90% points. Its count includes its share of the bonds, so a formally empty shell has one too.", "What a shell has below the lowest energy that is counted, as in the 2s bands of N, O and F, is left out, so its count can be short.", "Energies are from the valence-band top, and states are counted down to −12 eV. A shell may have gaps between its marks, so its centre is a mean and needn't be a level. Weight in a distant band can pull a mark far out, and the centre too.", "The shares of the highest filled and the lowest empty state are means over any states that are degenerate with them. Those within 0.3 eV can differ, since a flatter band nearby can outweigh that state.", "The rest of the states lies in shells that aren't named, such as most elements' outer s, or in no orbital, as between the atoms. Most metals' empty p shells aren't projected on, so their neighbours' counts and shares take in part of that weight.", "These states are calculated without spin–orbit coupling, which would split Ta 5d.", "The remaining notes are on the crystal's structure and ground state.", "The gap in r²SCAN is typically 20 to 30% too narrow, by our tests."], "structure": {"cell": {"a": 20.724, "b": 3.855, "c": 11.924, "beta": 120}, "sites": [["Ta", "2a", 0, 0, 0], ["Ta", "2a", 0.0238, 0, 0.7457], ["Ta", "2a", 0.1027, 0, 0.3717], ["Ta", "2a", 0.2098, 0, 0.7411], ["Ta", "2a", 0.6284, 0, 0.0036], ["Ta", "2a", 0.7354, 0, 0.3705], ["Ta", "2a", 0.8113, 0, 0.0002], ["Ta", "2a", 0.8391, 0, 0.7391], ["Ta", "2a", 0.9199, 0, 0.373], ["O", "2a", 0.0184, 0, 0.3846], ["O", "2a", 0.0474, 0, 0.1844], ["O", "2a", 0.1269, 0, 0.7587], ["O", "2a", 0.1661, 0, 0.5629], ["O", "2a", 0.2104, 0, 0.37], ["O", "2a", 0.2946, 0, 0.9596], ["O", "2a", 0.3216, 0, 0.7477], ["O", "2a", 0.4187, 0, 0.3721], ["O", "2a", 0.5175, 0, 0.0019], ["O", "2a", 0.5477, 0, 0.7915], ["O", "2a", 0.6287, 0, 0.3742], ["O", "2a", 0.6715, 0, 0.1816], ["O", "2a", 0.7153, 0, 0.9959], ["O", "2a", 0.7904, 0, 0.559], ["O", "2a", 0.8199, 0, 0.3586], ["O", "2a", 0.8718, 0, 0.1776], ["O", "2a", 0.8957, 0, 0.9591], ["O", "2a", 0.9689, 0, 0.5671], ["N", "2a", 0.0923, 0, 0.969], ["N", "2a", 0.7481, 0, 0.7832], ["N", "2a", 0.9438, 0, 0.7915]], "relaxed_in": "r²SCAN", "starting_structure": "a calculated one from the Materials Project"}, "values": {"filled_shells": {"Ta 5d": {"electrons_per_atom": 2.3, "centre_eV": -4.12, "lower_mark_eV": -5.9, "upper_mark_eV": -1.9}, "O 2p": {"electrons_per_atom": 4.9, "centre_eV": -3.12, "lower_mark_eV": -5.6, "upper_mark_eV": -1.1}, "N 2p": {"electrons_per_atom": 4.2, "centre_eV": -1.94, "lower_mark_eV": -4.9, "upper_mark_eV": -0.3}}, "shares_within_0.3_eV_of_the_valence_band_top_percent": {"N 2p": 63, "O 2p": 29, "Ta 5d": 6, "the rest": 3}, "shares_within_0.3_eV_of_the_conduction_band_bottom_percent": {"Ta 5d": 93, "O 2p": 4, "N 2p": 1, "the rest": 1}, "shares_of_the_highest_filled_state_percent": {"N 2p": 68, "O 2p": 25, "Ta 5d": 4, "the rest": 3}, "shares_of_the_lowest_empty_state_percent": {"Ta 5d": 96, "O 2p": 3, "N 2p": 1}}, "ground_state": {"method": "r²SCAN", "program": "our DFT code", "energy_above_hull_meV_per_atom": 9, "magnetic_order": "none"}, "run_times": {"this_property": ["Our DFT code, r²SCAN single point with density of states (30 atoms, 7×7×7 k-mesh, 15×15×15 k-mesh for the density of states): 11 min on 16 vCPUs (AMD EPYC)."]}}